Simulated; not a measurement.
{"formula": "MnGaTaO6", "space_group": "P4_2nm", "property": "magnetic ordering temperature, exchange couplings and magnons", "method": {"name": "r²SCAN+U (U = 1.7 eV on Mn) fit to collinear orders' energies, with a classical Monte Carlo", "program": "The DFT code and UppASD 6.0.2", "known_error": "On oxides and fluorides with a U it was mostly too low, and came within a quarter of the measured ordering temperature for 7 of 9 in our first test but only 1 of 11 in a second, where it gave 0.1 to 2 times the measured one, and it was far too high for a ferromagnetic iodide."}, "notes": ["The couplings are from the energies of collinear orders, with the relaxed crystal held. 14 runs were made, in cells of up to 36 atoms. The k-meshes have 24 to 75 points.", "The magnons are from linear spin-wave theory without anisotropy.", "The Curie–Weiss temperature is much rougher than an ordering temperature, and can have the wrong sign where couplings compete.", "A coupling's neighbours are the number of such pairs that an atom of its first site has, on average.", "With the same couplings, quantum spins S would have mean-field and Curie–Weiss temperatures (S + 1)/S times as large as these classical ones.", "With a U the couplings and magnons may still be too strong. Classical spins order too low, which can hide that in the temperature.", "The values leave out spin–orbit coupling.", "The remaining notes are on the crystal's structure and ground state.", "In our tests on oxides, the gap in r²SCAN with a U missed measured ones by 0.5 eV on average, and was about as often too wide as too narrow.", "r²SCAN+U can choose the wrong magnetic order, or give one to a crystal that really has none."], "structure": {"cell": {"a": 4.565, "c": 8.905}, "sites": [["Mn", "2a", 0, 0, 0], ["Ga", "2a", 0, 0, 0.3319], ["Ta", "2a", 0, 0, 0.6653], ["O", "4c", 0.1912, 0.1912, 0.1617], ["O", "4c", 0.1933, 0.1933, 0.8374], ["O", "4c", 0.2044, 0.2044, 0.5012]], "relaxed_in": "r²SCAN+U (U = 1.7 eV on Mn)", "starting_structure": "a calculated one from the Alexandria database"}, "values": {"neel_temperature_K": 14, "mean_field_temperature_K": 19, "curie_weiss_temperature_K": 7.5, "model_keeps_the_order": true, "magnon_bandwidth_meV": 5.0, "fastest_magnon_speed_km_per_s": 0.81, "mean_spins_with_what_they_induce_μB": {"Mn": 3.0}, "chief_couplings": [{"pair": "Mn–Mn", "distance_Å": 4.56, "neighbours": 4, "spins": "opposed", "J_meV": -0.75}, {"pair": "Mn–Mn", "distance_Å": 5.5, "neighbours": 4, "spins": "parallel", "J_meV": 0.92}, {"pair": "Mn–Mn", "distance_Å": 5.5, "neighbours": 4, "spins": "opposed", "J_meV": 0.38}, {"pair": "Mn–Mn", "distance_Å": 6.46, "neighbours": 2, "spins": "parallel", "J_meV": -0.12}]}, "ground_state": {"method": "r²SCAN+U", "program": "dft", "energy_above_hull_meV_per_atom": 26, "magnetic_order": "antiferromagnetic"}, "notes_on_the_results": {"notes": ["They are fitted to E = −Σ J e·e over pairs of unit vectors, so a positive J favours parallel spins. There are 5 couplings, out to 8.9 Å, which take in those of longer bonds. Of the couplings, 1 is too small to tell from none, and taken as none. The fit has no separate term for 3 bonds within that reach, the shortest at 6.46 Å, so their couplings are either missing or taken in by others. The fit misses the energies by 0.01 meV per spin, where those energies span 6.7 meV per spin.", "All of one atom's couplings add up to: Mn +4.92 meV. In such a sum each counts as positive where it favours this order. In the model, parallel spins lie 1.5 meV per spin above this order, with the structure held.", "In the model this order is stable against every small turn, so no spiral, canting or other order lies lower."]}, "run_times": {"this_property": ["r²SCAN+U single point, 9 runs (spin-polarised): from 21 s (18 atoms, 75 k-points) to 42 s (36 atoms, 32 k-points) on 4 vCPUs (AMD EPYC), summing to 5.1 min.", "r²SCAN+U single point, 5 runs (36 atoms, spin-polarised): from 17 s (24 k-points) to 25 s (32 k-points) on 16 vCPUs (AMD EPYC), summing to 99 s.", "UppASD, classical Heisenberg Monte Carlo temperature scan with the model's ground state and spin waves (4 spins and 28 couplings per cell, supercells of some thousands of spins): 22 s on 16 vCPUs (AMD EPYC).", "Together these used 53 vCPU-minutes."]}}